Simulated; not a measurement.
{"formula": "AlSe", "space_group": "C2/m", "property": "band gap", "method": {"name": "HSE06, without phonons or spin–orbit coupling, but for the values that name the coupling", "program": "dft", "known_error": "In our tests on 150 semiconductors to which it gave 1 to 4 eV, HSE06 missed the measured gap by 0.3 eV on average, and was up to about 1 eV too narrow in ionic ones."}, "notes": ["HSE06's band edges were sought on its k-mesh, at points where the ground state's bands lie at or near their edges, and where its own levels pointed to a narrower gap. So a place that symmetry doesn't fix is usually taken from those bands, and is only rough.", "Coordinates of k are in the reciprocal axes of the conventional cell."], "caution": "The crystal's structure or ground state is in some doubt; see the notes after the results.", "structure": {"cell": {"a": 16.865, "b": 3.759, "c": 9.94, "beta": 106.15}, "sites": [["Al", "4i", 0.0703, 0, 0.0925], ["Al", "4i", 0.2467, 0, 0.6993], ["Al", "4i", 0.3567, 0, 0.5701], ["Se", "4i", 0.0515, 0, 0.3307], ["Se", "4i", 0.3485, 0, 0.3206], ["Se", "4i", 0.3411, 0, 0.9363]], "relaxed_in": "r²SCAN+rVV10", "starting_structure": "a calculated one from the Alexandria database"}, "values": {"band_gap_eV": 2.3, "gap_type": "indirect", "valence_top_at": "zone-boundary point k = (1, 0, −0.5)", "conduction_bottom_at": "near k = (0.07, 0.4, −0.48)", "least_direct_gap_eV": 2.43, "least_direct_gap_at": "zone-boundary point k = (1, 0, −0.5)", "band_gap_with_spin_orbit_eV": 2.3}, "ground_state": {"method": "r²SCAN+rVV10", "program": "dft", "energy_above_hull_meV_per_atom": 33, "band_gap_eV": 1.89, "magnetic_order": "none"}, "notes_on_the_results": {"notes": ["Spin–orbit coupling doesn't change the gap in r²SCAN on this structure, and so is taken not to change HSE06's.", "The remaining notes are on the crystal's structure and ground state.", "Another structure of this formula, one built by analogy with a form of GaSe, in space group R3m, lies 21 meV per atom below the crystal."]}, "run_times": {"this_property": ["HSE06 single point with band energies (12 atoms, 36 k-points, bands at 4 k-points): 20 s on 16 vCPUs (AMD EPYC).", "r²SCAN single point, 2 runs (12 atoms): 9 s (36 k-points) and 16 s (144 k-points) on 4 vCPUs (AMD EPYC).", "r²SCAN single point with band energies (12 atoms, 36 k-points, bands at 62 k-points): 6 s on 16 vCPUs (AMD EPYC).", "r²SCAN single point with band energies, 2 runs (12 atoms, 36 k-points): 13 s (bands at 42 k-points) and 13 s (bands at 41 k-points) on 4 vCPUs (AMD EPYC).", "r²SCAN+SOC single point with band energies (12 atoms, 36 k-points, with a search for the band edges over many further k-points): 10 s on 16 vCPUs (AMD EPYC).", "Together these used 13 vCPU-minutes.", "Of these, the runs added for a study of the band edges with spin–orbit coupling (methods run: r²SCAN, r²SCAN+SOC) used 7.7 vCPU-minutes.", "A calculation may also rest on runs that weren't added for it."]}}